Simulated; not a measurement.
{"formula": "PaSe2BrCl", "space_group": "P-1", "property": "Bader charges", "method": {"name": "r²SCAN+rVV10, with Bader's analysis of the density", "program": "our DFT code", "known_error": "In our tests on over 100 crystals, our DFT code's and VASP's mean charges of an element differed by 0.01 e in the median, and by about 0.3 e at most, in perchlorates, where our DFT code's match a calculation with all the electrons."}, "notes": ["A Bader charge is not an oxidation state: in a salt it's usually smaller, and in an alloy it also counts how the atoms share the space.", "Our own script averages the atoms' charges, and gives any maximum of the density on a bond between two like atoms of a non-metal or metalloid to those atoms.", "The values leave out spin–orbit coupling.", "The remaining notes are on the crystal's structure and ground state.", "Few compounds of Pa have been made, so a missing competing phase is likelier than usual.", "A partly filled 5f shell has several states in r²SCAN, and a calculation can end in one that is up to 0.1 eV per atom above the lowest, with another gap and another ranking of the magnetic orders.", "r²SCAN puts the filled 5f levels of protactinium too high and the empty ones too low, so the real gap may be much wider than r²SCAN's, as it was by 1.5 to 2 eV in our tests of three dioxides.", "r²SCAN+rVV10 can choose the wrong magnetic order, or give one to a crystal that really has none."], "caution": "The crystal's structure or ground state is in some doubt; see the notes after the results.", "values": {"mean_charges_e": {"Pa": 2.18, "Se": -0.45, "Br": -0.61, "Cl": -0.67}, "mean_basin_volumes_Å3": {"Pa": 19.7, "Se": 31.5, "Br": 35.8, "Cl": 29.9}}, "structure": {"cell": {"a": 6.998, "b": 7.358, "c": 7.418, "alpha": 66.61, "beta": 67.99, "gamma": 61.93}, "sites": [["Pa", "2i", 0.1335, 0.2117, 0.5044], ["Se", "2i", 0.0634, 0.5976, 0.1627], ["Se", "2i", 0.2616, 0.4635, 0.6297], ["Br", "2i", 0.4122, 0.8433, 0.7597], ["Cl", "2i", 0.1697, 0.9836, 0.2656]], "relaxed_in": "r²SCAN+rVV10", "starting_structure": "a calculated one from the Open Quantum Materials Database"}, "ground_state": {"method": "r²SCAN+rVV10", "program": "our DFT code", "energy_above_hull_meV_per_atom": 39, "magnetic_order": "ferromagnetic", "kind_of_order_is_decided_in_this_method": false}, "notes_on_the_results": {"notes": ["The remaining notes are on the crystal's structure and ground state.", "The ground state's moments on protactinium are the spins alone, without the orbital moments that spin–orbit coupling brings. The real moments on protactinium, and their order, may be quite different, or they may vanish.", "The magnetic order is undecided, since the lowest states are too close to rank with confidence."]}, "run_times": {"this_property": ["Our DFT code, r²SCAN+rVV10 single point with Bader charges (10 atoms, 144 k-points, spin-polarised): 2.1 min on 16 vCPUs (Intel Xeon)."]}}